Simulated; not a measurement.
{"capacitor": "A film of polar (Pca2₁) Hf₀.₅Zr₀.₅O₂ (001), 8 cation planes thick, at the polar bulk's lattice, between Ti-ended TiN(111) electrodes, with 1/2 O added and 1/2 H added for each outermost cation at the top face", "model": "It's a periodic stack at 0 K, which starts as one domain with abrupt, coherent interfaces, though the search may move their outermost anions. One slab of the electrode joins the film's top to the next image's bottom, which shorts the capacitor. The cell's area is 79.2 Å², each plane has 6 of the film's cations, and the electrodes are strained onto it. The alloy is one ordered arrangement, with the same composition in every layer, so its gap can differ from a random alloy's. Unless a change is named, the film starts stoichiometric, with each face ending in half of a plane of O, one for each outermost cation. Polarisation is counted from the cubic fluorite's, with every O kept between its two planes of cations.", "method": "Plane-wave PAW DFT in VASP 6.6.1 at 520 eV, with 2 irreducible k-points, Gaussian smearing of 0.15 eV and no spin. For each face the learned potential PET-MAD proposed structures, from a basin-hopping search of the registry and the outermost atoms' places, at one orientation of the electrode. Where it found several low ones, they were ranked by three DFT steps each, in a film of 6 cation planes whose middle was held as in the bulk. The whole stack's atoms and its third cell vector were then relaxed in r²SCAN+rVV10, with PET-MAD proposing the steps. Every other method is a single point on that structure. A barrier is the distance from the Fermi level to the film's band edge, extrapolated to its outermost cations along the straight line of the electrostatic potential at its middle's atoms, whose slope is the field. In a polar (001) fluorite that line is fitted with a tail from each face, which falls to 31% a plane, so its field is the one that the middle would have without the faces' distortions. r²SCAN+rVV10's edges are those of a crystal that repeats the film's middle, on a Γ-centred mesh and without spin–orbit coupling. Each other method's edges are those, moved by its difference from r²SCAN+rVV10 in the bulk. r²SCAN+rVV10, PBEsol, LDA and RPBE, whose gaps are too small, are each self-consistent in the whole stack, as is TASK, whose gap is wider. The values with HSE06's edges keep r²SCAN+rVV10's potential and Fermi level in the stack. The polarisation is the Berry phase of the crystal that repeats the middle, and the displacement field adds the electrons' response to the film's field, by PBEsol's optical permittivity. A layer's offset is null where it lacks a fifth or more of the bulk's anions. A contact is a pair within 1.2 times the sum of its covalent radii, and isn't a bond where anions lie between two metals.", "known_errors": "These ideal interfaces miss our marks against measured ones, which are rough, oxidised and full of defects. Our 52 barriers with HSE06's edges are a mean of 0.6 eV (28%) off, counting three that we couldn't calculate as wholly wrong, and their changes between electrodes 0.47 eV (94%), with 71% of signs right. In GaN the Fermi level always came out too near the valence band, by up to 1.2 eV. In our own tests, HSE06 in the whole stack differed from its edges alone by a mean of 0.15 eV, and by up to 0.7 (25%). An electrode twice as thick moved two stacks' barriers by up to 0.07 eV (3%), and Quantum ESPRESSO matched VASP's PBEsol barriers to a mean of 0.01 eV (under 1%). The barriers' changes on switching also miss our mark. Eight are a mean of 0.7 eV (130%) from measured ones, which is worse than guessing no change. SrRuO₃'s screening length on BaTiO₃ is 2.1 and 3.4 times two measured ones. An electrode twice as thick moved two stacks' changes by 0.05 eV (14 and 10%). The four built-in voltages that we checked against measurements were a mean of 1.3 V (about 190%) off, and two had the wrong sign. These energies have no measured values to be checked against. Faces of nearly the same energy can have very different barriers, and the search can miss a lower one. Between HfO₂, Hf₀.₅Zr₀.₅O₂ and ZrO₂ on one electrode, beyond the usual shift between those films, 30% of the barriers differed by over 0.25 eV (14% of their mean), and the worst by 2.5 eV, which can reverse the change on switching. So such a difference may come from the face that was found, and not from the film or electrode.", "numerical_checks": {"polarised_upwards": "The relaxation took 9 DFT points, and left a largest force of 0.031 eV/Å. With the faces' tails fitted, r²SCAN+rVV10's voltage across the film, as the top's barrier less the bottom's, is 0.05 V, where a plain line gives -0.05. A single point with spin ended with moments of up to 0.28 µB, on Ti, and an energy 0.078 eV a cell lower. A finer k-mesh moves PBEsol's barriers by up to 0.012 eV (0.3% of its gap), and the voltage across the film from 0.121 to 0.126 V (by 4%). Spin moves r²SCAN+rVV10's barriers by up to 0.038 eV (0.8% of its gap), and the voltage across the film from 0.054 to 0.101 V (by 88%).", "polarised_downwards": "The relaxation took 13 DFT points, and left a largest force of 0.029 eV/Å. With the faces' tails fitted, r²SCAN+rVV10's voltage across the film, as the top's barrier less the bottom's, is 0.42 V, where a plain line gives 0.18. A single point with spin ended with moments of up to 0.27 µB, on Ti, and an energy 0.074 eV a cell lower. A finer k-mesh moves PBEsol's barriers by up to 0.010 eV (0.2% of its gap), and the voltage across the film from 0.377 to 0.365 V (by 3%). Spin moves r²SCAN+rVV10's barriers by up to 0.013 eV (0.3% of its gap), and the voltage across the film from 0.422 to 0.419 V (by 1%)."}, "the_film's_bulk": {"lattice": "stress-free", "atoms_in_its_cell": 12, "that_cell's_r²SCAN+rVV10_edges_A": [5.245, 5.035, 5.057], "angles_deg": [90.0, 90.0, 90.0], "gaps_eV": {"r²SCAN+rVV10": 4.59, "PBEsol": 4.03, "LDA": 3.97, "RPBE": 4.14, "TASK": 5.33, "HSE06": 5.75}, "the_polar_phase's_r²SCAN+rVV10_polarisation_across_the_film_uC_per_cm2": 54.7, "its_PBEsol_optical_permittivity": 5.22}, "the_electrodes": {"crystal": "rock-salt TiN", "face": "Ti-ended TiN(111)", "r²SCAN+rVV10_bulk_a_b_c_A": [4.222, 4.222, 4.222], "principal_strains_to_fit_the_film_percent": [1.4, 1.2], "atomic_planes": 7, "atoms_in_its_first_plane": {"Ti": 10}}, "on_switching": {"about": "Each polarity has its own lowest interfaces, so these include any change in their bonding or registry, which a real electrode may not follow. The effective screening length is ε₀ times the barrier's change over the displacement field's, and is negative where that bonding outweighs the imperfect screening.", "the_bottom_electrode": {"electron_barrier_with_the_polarisation_pointing_away_less_towards_it_eV": {"r²SCAN+rVV10": 0.61, "PBEsol": 0.51, "LDA": 0.49, "RPBE": 0.55, "TASK": 0.75, "the_methods_agree_in_sign": "yes", "PBEsol_on_a_finer_k-mesh": 0.49, "r²SCAN+rVV10_with_spin": 0.58}, "r²SCAN+rVV10_effective_screening_length_A": 0.051}, "the_top_electrode": {"electron_barrier_with_the_polarisation_pointing_away_less_towards_it_eV": {"r²SCAN+rVV10": -0.24, "PBEsol": -0.25, "LDA": -0.25, "RPBE": -0.24, "TASK": -0.2, "the_methods_agree_in_sign": "yes", "PBEsol_on_a_finer_k-mesh": -0.25, "r²SCAN+rVV10_with_spin": -0.26}, "r²SCAN+rVV10_effective_screening_length_A": -0.02}, "built-in_voltage_as_the_top's_electron_barrier_less_the_bottom's_interpolated_to_no_displacement_field_V": {"r²SCAN+rVV10": 0.25, "PBEsol": 0.25, "LDA": 0.26, "RPBE": 0.25, "TASK": 0.26, "the_methods_agree_in_sign": "yes"}, "mean_of_the_two_electron_barriers_upwards_less_downwards_eV": {"r²SCAN+rVV10": 0.42, "PBEsol": 0.38, "LDA": 0.37, "RPBE": 0.39, "TASK": 0.47, "the_methods_agree_in_sign": "yes"}, "energy_polarised_upwards_less_downwards_J_per_m2": {"r²SCAN+rVV10": -0.19, "PBEsol": -0.16, "LDA": -0.13, "RPBE": -0.21, "the_methods_agree_in_sign": "yes", "PBEsol_on_a_finer_k-mesh": -0.17, "r²SCAN+rVV10_with_spin": -0.19}, "r²SCAN+rVV10_voltage_on_the_top_electrode_that_would_make_both_equally_stable_to_first_order_V": 0.18}, "what_the_change_does": {"about": "These are against the same capacitor with no change. The changed face was searched afresh, so they include any change in its reconstruction or registry, which can outweigh a small change's own effect. The O comes from O₂ and the H comes from H₂ at 0 K, with no zero-point energy or correction of the molecule's binding.", "without_the_change": "It stays polar, with 90% of the bulk's polarisation across its middle, though at a face it became distorted.", "polarised_upwards": {"outcome": "It stays polar, with 101% of the bulk's polarisation across its middle.", "shift_of_the_top's_electron_barrier_eV": {"r²SCAN+rVV10": 0.62, "PBEsol": 0.6, "LDA": 0.6, "RPBE": 0.61, "TASK": 0.66, "the_methods_agree_in_sign": "yes"}, "energy_of_the_change_eV_for_each_OH_added": {"r²SCAN+rVV10": -6.31, "PBEsol": -5.84, "LDA": -6.43, "RPBE": -5.13, "the_methods_agree_in_sign": "yes", "PBEsol_on_a_finer_k-mesh": -5.84, "r²SCAN+rVV10_with_spin": -6.3}}, "polarised_downwards": {"outcome": "It stays polar, with 95% of the bulk's polarisation across its middle, though at a face it became distorted.", "shift_of_the_top's_electron_barrier_eV": {"the_methods_agree_in_sign": "yes"}, "energy_of_the_change_eV_for_each_OH_added": {"r²SCAN+rVV10": -6.0, "PBEsol": -5.57, "LDA": -6.22, "RPBE": -4.78, "the_methods_agree_in_sign": "yes", "PBEsol_on_a_finer_k-mesh": -5.56, "r²SCAN+rVV10_with_spin": -5.99}}}, "polarised_upwards": {"outcome": "It stays polar, with 101% of the bulk's polarisation across its middle.", "between_the_outermost_cation_planes_A": 17.52, "barriers_at_the_bottom_and_top_eV": {"HSE06's edges on r²SCAN+rVV10's line-up": {"for_electrons": [1.38, 1.44], "for_holes": [4.4, 4.35]}, "r²SCAN+rVV10": {"for_electrons": [0.96, 1.01], "for_holes": [3.67, 3.61]}, "PBEsol": {"for_electrons": [0.79, 0.92], "for_holes": [3.27, 3.15]}, "LDA": {"for_electrons": [0.76, 0.9], "for_holes": [3.25, 3.11]}, "RPBE": {"for_electrons": [0.84, 0.93], "for_holes": [3.33, 3.25]}, "TASK": {"for_electrons": [1.2, 1.17], "for_holes": [4.16, 4.19]}, "PBEsol_on_a_finer_k-mesh": {"for_electrons": [0.78, 0.91], "for_holes": [3.28, 3.15]}, "r²SCAN+rVV10_with_spin": {"for_electrons": [0.92, 1.02], "for_holes": [3.71, 3.61]}}, "upward_field_in_the_film_MV_per_cm": {"r²SCAN+rVV10": 0.3, "PBEsol": 0.7, "LDA": 0.8, "RPBE": 0.5, "TASK": -0.2}, "r²SCAN+rVV10_in_the_middle": {"upward_polarisation_of_its_structure_at_no_field_uC_per_cm2": 55.1, "upward_displacement_field_uC_per_cm2": 55.2, "strain_across_the_film_percent": -0.1}, "r²SCAN+rVV10_cation_planes_from_the_bottom": {"height_A": [0.0, 2.49, 5.03, 7.55, 10.08, 12.6, 15.12, 17.52], "cations'_offset_above_their_layer's_anions_A": [null, 0.28, 0.29, 0.29, 0.3, 0.3, 0.31, 0.05], "that_offset_in_the_bulk_A": [0.29, 0.29, 0.29, 0.29, 0.29, 0.29, 0.29, 0.29], "states_at_the_Fermi_level_per_eV_and_cation": [0.23, 0.012, 0.0015, 0.00016, 0.00021, 0.0027, 0.029, 0.17], "cations'_mean_Bader_charge_e": [2.21, 2.67, 2.67, 2.67, 2.67, 2.67, 2.63, 2.25]}, "r²SCAN+rVV10_interfaces": {"bottom": {"outermost_cations_to_the_electrode's_first_plane_A": 2.78, "that_plane's_buckling_A": 0.14, "outermost_non-metals'_heights_beyond_those_cations_A": {"O": [1.4, 1.45, 1.5, 1.52, 1.66, 1.67]}, "contacts_from_the_film_to_the_electrode": [{"pair": "O–Ti", "per_nm2": 22.7, "shortest_and_mean_A": [2.07, 2.16]}, {"pair": "Zr–Ti", "per_nm2": 13.9, "shortest_and_mean_A": [2.92, 3.48]}, {"pair": "Hf–Ti", "per_nm2": 13.9, "shortest_and_mean_A": [2.94, 3.47]}], "Bader_charge_of_the_electrode's_nearer_half_e_per_nm2": 6.17, "outermost_non-metals'_mean_Bader_charges_e": {"O": -1.4}, "search": "PET-MAD relaxed 192 structures, and DFT tried 4. In J/m² over the chosen one they had 0.05, 0.00, 0.08, 0.08 in r²SCAN+rVV10, roughly, and -0.01, 0.00, 0.02, 0.09 on PET-MAD."}, "top": {"outermost_cations_to_the_electrode's_first_plane_A": 2.71, "that_plane's_buckling_A": 0.21, "outermost_non-metals'_heights_beyond_those_cations_A": {"H": [-0.39, -0.32, 0.54], "O": [1.34, 1.36, 1.36, 1.39, 1.4, 1.47, 1.48, 1.55, 1.57]}, "contacts_from_the_film_to_the_electrode": [{"pair": "O–Ti", "per_nm2": 34.1, "shortest_and_mean_A": [2.07, 2.17]}, {"pair": "H–Ti", "per_nm2": 1.3, "shortest_and_mean_A": [2.12, 2.12]}, {"pair": "Zr–Ti", "per_nm2": 11.4, "shortest_and_mean_A": [2.88, 3.35]}, {"pair": "Hf–Ti", "per_nm2": 11.4, "shortest_and_mean_A": [3.0, 3.24]}], "the_film_is_reconstructed_here": "Its atoms under the outermost cations lie up to 0.6 Å from the bulk's sites.", "Bader_charge_of_the_electrode's_nearer_half_e_per_nm2": 9.1, "outermost_non-metals'_mean_Bader_charges_e": {"H": -0.59, "O": -1.4}, "search": "PET-MAD relaxed 192 structures, and DFT tried 4. In J/m² over the chosen one they had 0.00, 0.17, 0.03, 0.13 in r²SCAN+rVV10, roughly, and 0.00, 0.03, 0.08, 0.09 on PET-MAD."}}, "r²SCAN+rVV10_structure": {"formula": "O99Hf24Zr24H3Ti40N30", "cell_A": [[5.245, 0.0, 0.0], [0.005, 15.105, 0.0], [-1.278, 5.355, 30.102]], "only_these_atoms_are_printed": "those from 0.7 Å inside the outermost cations' planes to 3.7 Å outside", "atoms_x_y_z_A": "Ti 3.40 11.99 -2.86; Ti 0.80 10.49 -2.84; Ti 0.74 13.54 -2.83; Ti 0.77 4.48 -2.80; Ti 3.41 2.90 -2.79; Ti 3.27 15.03 -2.77; Ti 0.67 1.45 -2.76; Ti 3.37 5.95 -2.74; Ti 3.31 9.00 -2.73; Ti 0.76 7.46 -2.72; O 1.69 12.04 -1.67; O 4.31 10.57 -1.66; O 4.22 1.31 -1.52; O 1.44 14.98 -1.50; O 4.11 13.56 -1.45; O 1.44 9.06 -1.40; Hf 5.10 15.00 -0.06; Zr 2.56 2.44 -0.03; Zr 2.53 7.52 -0.03; Hf 5.18 4.94 -0.01; Hf 5.21 9.89 0.05; Zr 2.59 12.55 0.08; O 3.48 5.89 0.68; H 2.30 1.89 17.13; H 4.65 0.58 17.20; Zr 2.75 15.10 17.44; Zr 2.39 5.14 17.46; Hf 0.08 12.16 17.46; Hf 0.24 2.34 17.52; Zr 3.08 9.81 17.61; Hf 0.36 7.95 17.64; H 1.59 11.00 18.07; O 3.87 11.47 18.86; O 1.28 6.54 18.88; O 1.23 0.78 18.88; O 3.91 8.21 18.91; O 1.23 3.70 18.92; O 3.78 5.23 18.99; O 3.98 2.22 19.01; O 1.08 12.96 19.07; O 3.73 14.38 19.10; Ti 2.05 11.33 20.11; Ti 2.11 8.31 20.14; Ti 4.74 9.81 20.16; Ti 2.12 2.22 20.24; Ti 4.70 6.72 20.24; Ti 4.71 3.79 20.24; Ti 4.73 0.72 20.26; Ti 2.00 14.35 20.30; Ti 4.65 12.88 20.30; Ti 2.05 5.24 20.32"}}, "polarised_downwards": {"outcome": "It stays polar, with 95% of the bulk's polarisation across its middle, though at a face it became distorted.", "between_the_outermost_cation_planes_A": 17.46, "barriers_at_the_bottom_and_top_eV": {"HSE06's edges on r²SCAN+rVV10's line-up": {"for_electrons": [0.78, 1.2], "for_holes": [4.96, 4.54]}, "r²SCAN+rVV10": {"for_electrons": [0.35, 0.78], "for_holes": [4.23, 3.8]}, "PBEsol": {"for_electrons": [0.29, 0.66], "for_holes": [3.72, 3.35]}, "LDA": {"for_electrons": [0.27, 0.65], "for_holes": [3.69, 3.31]}, "RPBE": {"for_electrons": [0.29, 0.69], "for_holes": [3.84, 3.43]}, "TASK": {"for_electrons": [0.45, 0.97], "for_holes": [4.86, 4.34]}, "PBEsol_on_a_finer_k-mesh": {"for_electrons": [0.29, 0.65], "for_holes": [3.72, 3.36]}, "r²SCAN+rVV10_with_spin": {"for_electrons": [0.34, 0.76], "for_holes": [4.24, 3.82]}}, "upward_field_in_the_film_MV_per_cm": {"r²SCAN+rVV10": 2.4, "PBEsol": 2.2, "LDA": 2.1, "RPBE": 2.3, "TASK": 3.0}, "r²SCAN+rVV10_in_the_middle": {"upward_polarisation_of_its_structure_at_no_field_uC_per_cm2": -51.8, "upward_displacement_field_uC_per_cm2": -50.7, "strain_across_the_film_percent": 0.1}, "r²SCAN+rVV10_cation_planes_from_the_bottom": {"height_A": [0.0, 2.31, 4.82, 7.35, 9.88, 12.41, 14.95, 17.46], "cations'_offset_above_their_layer's_anions_A": [null, -0.18, -0.27, -0.27, -0.27, -0.27, -0.26, -0.29], "that_offset_in_the_bulk_A": [-0.29, -0.29, -0.29, -0.29, -0.29, -0.29, -0.29, -0.29], "states_at_the_Fermi_level_per_eV_and_cation": [0.35, 0.069, 0.02, 0.0019, 0.00034, 0.00064, 0.0052, 0.046], "nearest_phase_of_each_pair_of_neighbouring_layers": ["distorted", "polar downwards", "polar downwards", "polar downwards", "polar downwards", "polar downwards", "polar downwards"], "cations'_mean_Bader_charge_e": [1.95, 2.53, 2.63, 2.67, 2.67, 2.67, 2.67, 2.6]}, "r²SCAN+rVV10_interfaces": {"bottom": {"outermost_cations_to_the_electrode's_first_plane_A": 2.63, "that_plane's_buckling_A": 0.17, "outermost_non-metals'_heights_beyond_those_cations_A": {"O": [1.24, 1.26, 1.26, 1.27, 1.43, 1.54]}, "contacts_from_the_film_to_the_electrode": [{"pair": "O–Ti", "per_nm2": 22.7, "shortest_and_mean_A": [2.08, 2.19]}, {"pair": "Hf–Ti", "per_nm2": 12.6, "shortest_and_mean_A": [2.87, 3.27]}, {"pair": "Zr–Ti", "per_nm2": 13.9, "shortest_and_mean_A": [2.88, 3.37]}], "the_film_is_reconstructed_here": "Its atoms under the outermost cations lie up to 0.9 Å from the bulk's sites.", "Bader_charge_of_the_electrode's_nearer_half_e_per_nm2": 5.89, "outermost_non-metals'_mean_Bader_charges_e": {"O": -1.41}, "search": "PET-MAD relaxed 192 structures, and DFT tried 4. In J/m² over the chosen one they had 0.00, 0.08, 0.08, 0.11 in r²SCAN+rVV10, roughly, and 0.00, 0.01, 0.04, 0.08 on PET-MAD."}, "top": {"outermost_cations_to_the_electrode's_first_plane_A": 2.89, "that_plane's_buckling_A": 0.24, "outermost_non-metals'_heights_beyond_those_cations_A": {"H": [1.04, 1.35, 1.57], "O": [1.28, 1.48, 1.49, 1.57, 1.68, 1.69, 1.71, 1.76, 1.76]}, "contacts_from_the_film_to_the_electrode": [{"pair": "H–Ti", "per_nm2": 5.0, "shortest_and_mean_A": [1.84, 1.92]}, {"pair": "O–Ti", "per_nm2": 34.1, "shortest_and_mean_A": [1.98, 2.18]}, {"pair": "Hf–Ti", "per_nm2": 11.4, "shortest_and_mean_A": [3.07, 3.47]}, {"pair": "Zr–Ti", "per_nm2": 11.4, "shortest_and_mean_A": [3.07, 3.41]}], "Bader_charge_of_the_electrode's_nearer_half_e_per_nm2": 10.15, "outermost_non-metals'_mean_Bader_charges_e": {"H": -0.6, "O": -1.37}, "search": "PET-MAD relaxed 192 structures, and DFT tried 4. In J/m² over the chosen one they had 0.00, 0.06, 0.06, 0.21 in r²SCAN+rVV10, roughly, and 0.00, 0.08, 0.13, 0.18 on PET-MAD."}}, "r²SCAN+rVV10_structure": {"formula": "O99Hf24Zr24H3Ti40N30", "cell_A": [[5.245, 0.0, 0.0], [0.005, 15.105, 0.0], [0.837, 7.131, 30.078]], "only_these_atoms_are_printed": "those from 0.7 Å inside the outermost cations' planes to 3.7 Å outside", "atoms_x_y_z_A": "N 0.19 9.03 -3.69; Ti 3.74 15.09 -2.71; Ti 1.06 1.49 -2.69; Ti 1.08 13.57 -2.66; Ti 3.66 3.02 -2.66; Ti 1.10 7.53 -2.65; Ti 3.74 5.97 -2.63; Ti 3.60 12.05 -2.59; Ti 1.03 4.54 -2.59; Ti 3.70 8.99 -2.58; Ti 1.06 10.54 -2.54; O 1.96 15.09 -1.54; O 4.54 1.50 -1.43; O 4.44 13.76 -1.27; O 1.89 12.06 -1.26; O 1.85 3.09 -1.26; O 4.51 4.33 -1.24; Zr 2.71 4.97 -0.13; Zr 2.69 10.05 -0.04; Hf 0.16 12.39 -0.03; Hf 0.17 2.72 0.00; Hf 0.06 7.69 0.02; Zr 3.04 14.98 0.18; Hf 0.12 0.13 17.34; Hf 0.06 10.09 17.44; Zr 2.77 12.54 17.45; Zr 2.71 2.37 17.45; Hf 0.09 5.03 17.49; Zr 2.77 7.45 17.59; H 3.76 0.68 18.50; O 1.22 1.49 18.74; H 1.31 12.38 18.81; O 3.83 5.73 18.93; O 3.82 11.45 18.95; O 1.20 7.07 19.03; H 3.07 13.83 19.03; O 3.63 8.59 19.14; O 0.22 14.40 19.15; O 0.94 4.22 19.17; O 0.97 9.99 19.22; O 3.58 2.81 19.22; Ti 4.56 0.96 20.18; Ti 4.47 13.13 20.31; Ti 1.87 14.66 20.31; Ti 1.91 11.55 20.34; Ti 4.60 7.11 20.35; Ti 1.89 5.61 20.38; Ti 1.84 2.62 20.38; Ti 1.91 8.59 20.41; Ti 4.48 10.11 20.41; Ti 4.52 4.11 20.42"}}, "run_times": ["r²SCAN+rVV10 relaxation of the film's bulk crystal in VASP (12 atoms): 974 s on 32 vCPUs (AMD EPYC).", "r²SCAN+rVV10, PBEsol, LDA, RPBE, TASK band edges of the film's bulk crystal in VASP (12 atoms): 110 s on 32 vCPUs (AMD EPYC).", "HSE06 band edges of the film's bulk crystal in VASP (12 atoms): 2,856 s on 32 vCPUs (AMD EPYC).", "r²SCAN+rVV10 Berry phases and PBEsol optical permittivity of the film's bulk crystal in VASP (12 atoms): 1,084 s on 32 vCPUs (AMD EPYC).", "r²SCAN+rVV10 relaxation of an electrode's bulk crystal in VASP (8 atoms): 752 s on 16 vCPUs (AMD EPYC).", "r²SCAN+rVV10 relaxation and single points of a molecule in VASP, 2 runs (2 atoms): 117 to 313 s each on 16 vCPUs (AMD EPYC).", "search for an interface's structure with the learned potential PET-MAD, 4 runs (142 to 148 atoms): 795 to 1,041 s each on 32 vCPUs (AMD EPYC).", "first relaxation of a capacitor with the learned potential PET-MAD, 18 runs (178 to 220 atoms): 18 to 47 s each on 8 vCPUs (AMD EPYC, Intel Xeon).", "r²SCAN+rVV10 relaxation of a capacitor in VASP, with steps from PET-MAD, 20 runs (178 to 220 atoms): 3,114 to 12,415 s each on 32 vCPUs (AMD EPYC, Intel Xeon).", "r²SCAN+rVV10 single point of a capacitor in VASP, with Bader charges by critic2, 3 runs (214 to 220 atoms): 2,172 to 3,674 s each on 32 vCPUs (AMD EPYC, Intel Xeon).", "PBEsol, LDA, RPBE single points of a capacitor in VASP, 3 runs (214 to 220 atoms): 2,857 to 4,526 s each on 32 vCPUs (AMD EPYC, Intel Xeon).", "PBEsol single point of a capacitor in VASP, 3 runs (214 to 220 atoms): 2,325 to 3,769 s each on 32 vCPUs (AMD EPYC, Intel Xeon).", "r²SCAN+rVV10 single point of a capacitor with spin in VASP, 3 runs (214 to 220 atoms): 4,488 to 6,119 s each on 32 vCPUs (AMD EPYC, Intel Xeon).", "TASK single point of a capacitor in VASP, 3 runs (214 to 220 atoms): 1,863 to 3,301 s each on 32 vCPUs (AMD EPYC, Intel Xeon).", "r²SCAN+rVV10 band edges and Berry phase of a crystal that repeats the film's middle in VASP, 3 runs (12 atoms): 80 to 114 s each on 32 vCPUs (AMD EPYC)."]}